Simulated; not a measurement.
{"material": "amorphous SiO₂/largely crystalline HfO₂ with an oxide layer of 75% Ce and 25% V", "family": "dipole layers between amorphous silica and largely crystalline hafnia", "design": {"dopant": "V", "codopant": "Ce", "share": 75}, "added_cations_1e14_per_cm2": {"Ce": 5.44, "V": 1.81}, "method": "Learned potentials made this structure. NEP89 quenched the two films, and PET-MAD relaxed them, and then, with every mass set to 25 u, melted the middle of the stack at 5000 K, held it at 3200 K for 4.5 ps, cooled it to 1400 K in 9 ps and then to 100 K, and relaxed it. r²SCAN at 500 eV (PAW, Γ point, dipole correction) then relaxed it for up to 12 steps, towards 0.12 eV/Å. Atoms tagged 0 stayed where the potentials put them, and those tagged 2 moved as one body. The undoped stacks' and crystalline oxides' values were calculated beforehand in the DFT code, with the same PAW files. A threshold shift is the vacuum step of a blank, which is the same stack with a layer of HfO₂, less this stack's.", "check_against_measurements": "This method missed its check: for six elements, differences between mean shifts were 0.32 V off, where 0.25 was allowed and predicting no change gives 0.44. That supports a large change's direction, and not its size. The other quantities are unchecked. No measured shift was compared for Ce. No measured shift was compared for V.", "limits": "There is no silicon channel, gate metal or fixed charge, and the layer was put at the interface by hand. The potentials have no explicit long-range electrostatics. PET-MAD's energies favour large dipoles more than r²SCAN's do, so it probably exaggerates differences between layers. The slab's free faces can set its gap. The melt's height is fixed by an assumed volume for each oxide, which the added thickness mostly repeats.", "note": "This is one small glass. Its step scatters from glass to glass by 0.6 to 1.2 V, depending on the layer, so only the mean of many is a prediction. A state's shares are as the DFT code divides it among the atoms, and another division would give other shares.", "zero_of_the_shifts": "The blank only adds HfO₂ to HfO₂, which should shift nothing, yet its vacuum step lies 0.26 ± 0.05 V from that of the stack with no layer, for an unknown cause. So the zero of these shifts is unsure by about that much, and those from the blank were mostly more negative than the measured ones.", "threshold_shift_of_all_cells_V": {"mean": -0.461, "standard_error": 0.061, "cells": 122, "mean_from_the_stack_with_no_layer": -0.198}, "r2SCAN": {"vacuum_step_hafnia_less_silica_eV": -1.156, "slab_gap_eV": 1.372, "highest_filled_state_shares": {"O": 0.95, "Si": 0.0, "Hf": 0.04, "Ce": 0.0, "V": 0.0}, "lowest_empty_state_shares": {"O": 0.04, "Si": 0.0, "Hf": 0.0, "Ce": 0.95, "V": 0.01}, "threshold_shift_V": 0.158, "largest_force_left_eV_per_angstrom": 0.384, "dopants": {"Ce": {"effective_coordination_number": 5.18, "oxygen_bond_angstrom": 2.245, "share_of_its_oxygens_on_Si": 0.22, "share_of_its_oxygens_on_Hf": 0.67}, "V": {"effective_coordination_number": 4.04, "oxygen_bond_angstrom": 1.737, "share_of_its_oxygens_on_Si": 0.0, "share_of_its_oxygens_on_Hf": 0.62}}, "Si_O_Si_bridges": 45, "oxygens_on_one_Si": 6, "O_O_bonds": 0}, "structure_from_the_learned_potentials": {"cell_angstrom": [10.5, 10.5, 30.0], "elements": "O O Si Si Si Si O Si O O O Si O O O O O O O O Si Si Si Si O O O O O O O Si O O O O O O Si O Si O O O Si Si Si Si O O Si Si Si O O O Si O O O O O O Si Si Si O O O O O O Hf O O O Hf O Hf O O Hf Hf O Hf O O O O Hf O Hf Hf O O O O O O O O O O O O O O O O Hf O O Hf Hf O Hf O O O O Hf Hf Hf O Hf Hf Hf Hf O O O O O O Hf O O O O Hf Hf O O Hf O Ce O O O O Ce O O O Ce V O O O O O O V Ce O O O Ce Ce", "tags": "0100001111100111010100100100001000100110110110111110111110110001001100001121112222212221222111221122212121111112122221121212122112112221121121211111111111111111111111111", "positions_angstrom": [[1.488, 1.186, 7.09], [3.785, 1.586, 9.945], [5.208, 3.607, 6.434], [2.001, 6.512, 8.655], [0.108, 1.765, 7.785], [2.524, 10.424, 6.864], [1.869, 2.217, 11.477], [8.418, 1.302, 11.966], [8.185, 5.588, 11.367], [5.375, 9.36, 13.303], [5.722, 5.933, 12.117], [10.142, 4.735, 8.084], [2.964, 9.984, 8.383], [9.58, 8.7, 10.426], [4.726, 9.738, 10.501], [7.861, 0.89, 13.422], [0.076, 7.246, 5.291], [3.089, 5.913, 12.182], [6.92, 10.474, 6.303], [6.434, 8.758, 15.598], [5.449, 0.636, 6.637], [6.545, 5.991, 6.576], [4.394, 5.104, 11.64], [3.738, 6.014, 6.299], [5.057, 3.62, 8.051], [6.681, 3.896, 10.015], [7.717, 6.801, 5.82], [5.443, 2.107, 5.957], [2.614, 6.814, 5.466], [1.752, 9.341, 5.932], [2.415, 7.221, 10.017], [5.653, 4.68, 9.114], [9.348, 0.839, 7.275], [1.266, 7.563, 7.659], [7.094, 7.969, 10.659], [9.539, 5.99, 7.264], [3.376, 6.123, 7.884], [3.252, 8.573, 12.216], [2.447, 7.303, 11.633], [9.103, 8.836, 6.405], [4.328, 9.771, 12.099], [0.304, 1.595, 9.391], [10.342, 3.314, 7.304], [10.028, 1.3, 11.935], [8.155, 4.164, 10.595], [9.23, 7.217, 6.22], [3.482, 2.082, 11.47], [7.134, 6.757, 11.81], [4.455, 5.227, 10.028], [9.205, 4.302, 9.362], [0.744, 1.192, 10.916], [4.172, 0.146, 9.262], [4.98, 9.132, 14.924], [7.725, 3.221, 18.852], [0.911, 7.57, 12.03], [9.849, 9.334, 12.992], [0.13, 8.945, 11.642], [7.96, 9.428, 8.5], [1.165, 10.108, 11.066], [7.844, 0.147, 10.9], [6.523, 4.466, 6.008], [3.907, 4.44, 5.871], [3.986, 0.092, 6.117], [8.06, 9.202, 10.117], [1.427, 7.761, 6.042], [8.323, 10.082, 7.073], [4.184, 3.493, 11.945], [9.113, 7.738, 15.561], [5.176, 6.732, 6.109], [1.083, 5.178, 8.695], [6.45, 5.825, 8.226], [5.37, 0.556, 8.256], [4.178, 6.977, 20.573], [2.104, 2.255, 15.377], [7.503, 4.337, 22.887], [7.311, 8.43, 18.858], [7.431, 7.127, 20.608], [9.355, 3.07, 20.818], [7.504, 8.118, 24.266], [0.508, 6.871, 22.685], [4.003, 4.343, 22.897], [5.754, 5.454, 23.17], [4.002, 8.121, 24.272], [9.259, 0.472, 21.091], [5.754, 0.21, 23.179], [0.503, 4.342, 22.896], [9.253, 1.572, 24.659], [2.275, 8.237, 20.421], [2.252, 1.577, 24.666], [4.003, 2.873, 24.29], [5.754, 1.574, 24.656], [0.428, 7.147, 20.608], [7.612, 1.965, 20.633], [7.379, 0.449, 19.33], [2.254, 9.269, 24.703], [2.253, 4.021, 24.709], [0.527, 3.423, 18.788], [2.314, 5.754, 21.045], [9.25, 4.017, 24.708], [0.506, 9.596, 22.886], [3.996, 1.624, 22.703], [3.764, 0.197, 19.104], [2.252, 6.827, 24.65], [7.52, 5.756, 19.091], [7.502, 1.619, 22.701], [9.297, 5.764, 21.019], [2.519, 4.687, 17.279], [5.553, 0.456, 21.03], [0.618, 5.843, 19.123], [3.918, 1.768, 20.592], [8.6, 10.192, 16.969], [3.991, 6.872, 22.686], [5.676, 9.738, 19.321], [0.505, 8.119, 24.271], [5.755, 9.265, 24.698], [2.253, 0.215, 23.184], [7.503, 9.592, 22.88], [9.24, 8.277, 20.664], [0.665, 10.174, 15.563], [4.002, 9.596, 22.887], [9.328, 4.545, 19.329], [0.503, 2.872, 24.291], [9.092, 9.761, 19.126], [9.254, 6.822, 24.638], [0.398, 1.694, 20.388], [9.253, 5.453, 23.17], [2.253, 5.459, 23.175], [5.759, 4.152, 18.715], [5.801, 2.972, 20.472], [5.756, 4.019, 24.709], [5.787, 5.774, 21.068], [9.881, 8.098, 18.118], [5.752, 6.825, 24.637], [0.505, 1.624, 22.704], [7.503, 2.87, 24.287], [2.151, 2.932, 20.757], [2.272, 0.476, 21.043], [9.252, 9.262, 24.696], [4.075, 5.538, 19.116], [0.337, 8.355, 16.417], [9.255, 0.209, 23.179], [9.246, 5.102, 17.221], [7.502, 6.866, 22.683], [2.274, 4.41, 19.41], [5.769, 5.942, 17.089], [7.664, 7.024, 17.072], [0.668, 10.059, 19.489], [5.845, 3.016, 17.064], [2.068, 8.777, 17.765], [8.211, 2.87, 11.561], [4.129, 1.516, 16.889], [7.606, 7.477, 13.156], [5.762, 8.302, 20.879], [5.776, 0.376, 17.52], [7.932, 1.571, 17.222], [2.282, 9.588, 19.265], [3.89, 2.978, 18.859], [4.016, 7.872, 15.283], [10.067, 2.355, 16.223], [1.339, 6.684, 16.07], [3.909, 0.818, 12.422], [4.26, 0.001, 15.394], [0.972, 1.294, 16.154], [0.619, 4.563, 16.496], [4.383, 8.125, 18.77], [1.843, 1.086, 17.598], [9.618, 1.264, 18.746], [8.098, 9.285, 14.138], [3.654, 6.799, 17.047]]}, "structure_after_r2SCAN": {"cell_angstrom": [10.5, 10.5, 30.0], "elements": "O O Si Si Si Si O Si O O O Si O O O O O O O O Si Si Si Si O O O O O O O Si O O O O O O Si O Si O O O Si Si Si Si O O Si Si Si O O O Si O O O O O O Si Si Si O O O O O O Hf O O O Hf O Hf O O Hf Hf O Hf O O O O Hf O Hf Hf O O O O O O O O O O O O O O O O Hf O O Hf Hf O Hf O O O O Hf Hf Hf O Hf Hf Hf Hf O O O O O O Hf O O O O Hf Hf O O Hf O Ce O O O O Ce O O O Ce V O O O O O O V Ce O O O Ce Ce", "tags": "0100001111100111010100100100001000100110110110111110111110110001001100001121112222212221222111221122212121111112122221121212122112112221121121211111111111111111111111111", "positions_angstrom": [[1.488, 1.186, 7.09], [3.774, 1.584, 9.934], [5.208, 3.607, 6.434], [2.001, 6.512, 8.655], [0.108, 1.765, 7.785], [2.524, 10.424, 6.864], [1.865, 2.225, 11.47], [8.438, 1.312, 11.95], [8.201, 5.571, 11.4], [5.459, 9.393, 13.18], [5.719, 5.916, 12.103], [10.142, 4.735, 8.084], [2.964, 9.984, 8.383], [9.61, 8.664, 10.385], [4.768, 9.727, 10.457], [7.852, 0.968, 13.416], [0.076, 7.246, 5.291], [3.086, 5.915, 12.184], [6.92, 10.474, 6.303], [6.348, 8.77, 15.512], [5.449, 0.636, 6.637], [6.545, 5.991, 6.576], [4.386, 5.099, 11.63], [3.738, 6.014, 6.299], [5.057, 3.62, 8.051], [6.675, 3.914, 10.034], [7.717, 6.801, 5.82], [5.443, 2.107, 5.957], [2.614, 6.814, 5.466], [1.752, 9.341, 5.932], [2.409, 7.224, 10.018], [5.653, 4.68, 9.114], [9.348, 0.839, 7.275], [1.266, 7.563, 7.659], [7.126, 7.96, 10.696], [9.539, 5.99, 7.264], [3.376, 6.123, 7.884], [3.278, 8.588, 12.177], [2.464, 7.312, 11.627], [9.103, 8.836, 6.405], [4.35, 9.781, 12.031], [0.285, 1.604, 9.396], [10.342, 3.314, 7.304], [10.046, 1.314, 11.949], [8.16, 4.172, 10.582], [9.23, 7.217, 6.22], [3.475, 2.089, 11.454], [7.138, 6.732, 11.832], [4.443, 5.219, 10.023], [9.2, 4.321, 9.358], [0.744, 1.198, 10.908], [4.172, 0.146, 9.262], [4.934, 9.113, 14.753], [7.557, 3.479, 18.498], [0.932, 7.585, 12.044], [9.817, 9.341, 12.93], [0.141, 8.942, 11.61], [7.96, 9.428, 8.5], [1.165, 10.115, 11.047], [7.88, 0.102, 10.935], [6.523, 4.466, 6.008], [3.907, 4.44, 5.871], [3.986, 0.092, 6.117], [8.087, 9.176, 10.107], [1.427, 7.761, 6.042], [8.323, 10.082, 7.073], [4.18, 3.49, 11.944], [9.062, 7.92, 15.541], [5.176, 6.732, 6.109], [1.083, 5.178, 8.695], [6.45, 5.825, 8.226], [5.37, 0.556, 8.256], [4.088, 7.279, 20.212], [2.366, 2.272, 14.888], [7.409, 4.706, 22.523], [7.316, 8.679, 18.511], [7.344, 7.449, 20.267], [9.187, 3.382, 20.507], [7.41, 8.487, 23.902], [0.414, 7.24, 22.32], [3.909, 4.711, 22.532], [5.66, 5.822, 22.806], [3.908, 8.49, 23.908], [9.169, 0.815, 20.722], [5.66, 0.578, 22.814], [0.409, 4.71, 22.532], [9.159, 1.941, 24.295], [2.174, 8.607, 20.004], [2.158, 1.946, 24.302], [3.909, 3.242, 23.926], [5.66, 1.943, 24.292], [0.294, 7.448, 20.138], [7.437, 2.243, 20.271], [7.31, 0.691, 18.976], [2.16, 9.638, 24.339], [2.159, 4.39, 24.345], [0.424, 3.638, 18.54], [2.18, 6.127, 20.645], [9.156, 4.386, 24.344], [0.412, 9.964, 22.522], [3.902, 1.992, 22.339], [3.768, 0.483, 18.75], [2.158, 7.195, 24.286], [7.415, 6.022, 18.779], [7.408, 1.988, 22.337], [9.209, 6.095, 20.622], [2.374, 4.954, 16.899], [5.539, 0.809, 20.651], [0.497, 6.021, 18.708], [3.878, 2.097, 20.227], [8.846, 10.308, 16.736], [3.897, 7.24, 22.322], [5.637, 9.991, 18.934], [0.411, 8.488, 23.907], [5.661, 9.634, 24.334], [2.159, 0.584, 22.82], [7.409, 9.961, 22.516], [9.11, 8.623, 20.472], [0.685, 10.45, 15.255], [3.908, 9.965, 22.522], [9.176, 4.775, 19.026], [0.409, 3.241, 23.927], [9.048, 10.048, 18.923], [9.16, 7.191, 24.274], [0.305, 2.082, 20.079], [9.159, 5.822, 22.806], [2.159, 5.828, 22.811], [5.606, 4.377, 18.276], [5.664, 3.311, 20.142], [5.662, 4.388, 24.345], [5.677, 6.125, 20.709], [10.14, 8.374, 18.217], [5.658, 7.194, 24.273], [0.411, 1.993, 22.34], [7.409, 3.239, 23.923], [2.114, 3.268, 20.458], [2.231, 0.795, 20.655], [9.158, 9.631, 24.332], [3.93, 5.808, 18.775], [0.213, 8.792, 16.342], [9.161, 0.578, 22.815], [9.018, 5.251, 16.884], [7.408, 7.234, 22.318], [2.162, 4.692, 19.084], [5.628, 5.975, 16.782], [7.418, 7.108, 16.771], [0.585, 10.615, 19.105], [5.752, 3.193, 16.656], [2.074, 9.226, 17.449], [8.23, 2.861, 11.516], [4.126, 1.695, 16.492], [7.578, 7.395, 13.216], [5.666, 8.645, 20.513], [5.849, 0.589, 17.087], [7.952, 1.776, 16.895], [2.187, 10.02, 18.967], [3.796, 3.245, 18.457], [4.013, 7.795, 14.908], [10.233, 2.731, 15.776], [1.226, 7.11, 15.934], [3.922, 0.814, 12.375], [4.135, -0.097, 15.238], [1.08, 1.587, 15.708], [0.44, 4.96, 16.207], [4.407, 8.317, 18.344], [1.851, 1.459, 17.203], [9.426, 1.673, 18.393], [8.036, 9.333, 14.01], [3.472, 7.042, 16.764]]}, "run_times": ["melt and quench of 2 cells with the learned potential PET-MAD, 64 runs (169 atoms): 2,076 to 7,426 s each on 4 vCPUs (AMD EPYC, Intel Xeon).", "r²SCAN relaxation, 126 runs (169 atoms): 527 to 4,284 s each on 16 vCPUs (AMD EPYC, Intel Xeon).", "HSE06 single point, 4 runs (169 atoms): 1,064 to 1,341 s each on 16 vCPUs (AMD EPYC, Intel Xeon).", "r²SCAN relaxation, with no result as it passed its time limit: 21,604 s on 16 vCPUs (Intel Xeon)."]}